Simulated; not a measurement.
{"formula": "La2Zn3Ge4", "space_group": "Cmce", "property": "orbital make-up of the electronic states", "method": {"name": "r²SCAN, with Löwdin's projections of the states", "program": "our DFT code", "known_error": "In our tests on 61 crystals, our DFT code and VASP agreed within 0.05 eV on a centre and 1 point on a share nine times in ten, but another choice of orbitals often changes a share by 10 to 60% of itself, and typically moves a centre by 0.1 eV, or by 0.3 for an early metal's d and 0.7 for a metal's p."}, "notes": ["Our DFT code projects the states on free atoms' orbitals, made orthogonal by Löwdin's method, and our own script averages over energy, so counts and shares are approximate.", "A shell's centre is the mean energy of the middle 80% of its filled states, over all its element's atoms, and its marks are the means around their 10% and 90% points. Its count includes its share of the bonds, so a formally empty shell has one too.", "In our tests against measurement (in arXiv:1505.05245 and arXiv:2007.11150), r²SCAN put the d states of Zn and Cd 1.6 to 3.2 eV too high.", "Energies are from the Fermi level, and states are counted down to −12 eV, or −17 for La 5d, Zn 3d, Ge 4s and Ge 4p. A shell may have gaps between its marks, so its centre is a mean and needn't be a level. Weight in a distant band can pull a mark far out, and the centre too.", "Densities of states are of both spins, and are converged to about 5%, except beside narrow peaks and in dips. Those at the Fermi level are averaged over about 0.1 eV, so beside a steep edge they take in its tail.", "The rest of the states lies in shells that aren't named, such as most elements' outer s, or in no orbital, as between the atoms. Most metals' empty p shells aren't projected on, so their neighbours' counts and shares take in part of that weight.", "The d shell of La is wide enough to take in part of the neighbours' states, so its weight in the filled states and at the Fermi level can be too high.", "The f shell of La is empty in the free atom, so its count is mixed in from other states, and its weight in the filled states and at the Fermi level depends much on the projection."], "values": {"filled_shells": {"La 5d": {"electrons_per_atom": 2.4, "centre_eV": -2.73, "lower_mark_eV": -8.3, "upper_mark_eV": -0.5}, "La 4f": {"electrons_per_atom": 0.2, "centre_eV": -1.47, "lower_mark_eV": -5.3, "upper_mark_eV": -0.2}, "Zn 3d": {"electrons_per_atom": 9.9, "centre_eV": -7.43, "lower_mark_eV": -7.8, "upper_mark_eV": -7.1}, "Ge 4s": {"electrons_per_atom": 1.5, "centre_eV": -8.21, "lower_mark_eV": -10.1, "upper_mark_eV": -3.6}, "Ge 4p": {"electrons_per_atom": 3.1, "centre_eV": -2.48, "lower_mark_eV": -6.4, "upper_mark_eV": -0.6}}, "states_at_the_fermi_level_per_eV_per_atom": 0.37, "mean_states_per_eV_per_atom_in_ranges_from_the_fermi_level": {"−1.5 to 0 eV": 0.52, "−0.3 to 0 eV": 0.39, "0 to 0.3 eV": 0.38, "0 to 1.5 eV": 0.32}, "shares_at_the_fermi_level_percent": {"Ge 4p": 57, "La 5d": 22, "La 4f": 7, "Ge 4s": 4, "Zn 3d": 2, "the rest": 8}, "states_at_the_fermi_level_per_eV_per_atom_of_its_element": {"La 5d": 0.36, "La 4f": 0.12, "Zn 3d": 0.018, "Ge 4s": 0.036, "Ge 4p": 0.48}}, "structure": {"cell": {"a": 5.909, "b": 15.587, "c": 7.966}, "sites": [["La", "8f", 0, 0.1167, 0.4182], ["Zn", "4a", 0, 0, 0], ["Zn", "8e", 0.25, 0.2883, 0.25], ["Ge", "8e", 0.25, 0.4502, 0.25], ["Ge", "8f", 0, 0.1912, 0.0534]], "relaxed_in": "r²SCAN", "starting_structure": "a calculated one from the Alexandria database"}, "ground_state": {"method": "r²SCAN", "program": "our DFT code", "energy_above_hull_meV_per_atom": 90, "magnetic_order": "none"}, "notes_on_the_results": {"notes": ["Within 1.5 eV of the Fermi level the density of states, per eV and atom and averaged over about 0.1 eV, is highest (0.64) at −1.25 eV. It stays above half of that from −2.93 to +0.38 eV, which reaches beyond those 1.5 eV. Within 1.5 eV of the Fermi level it is lowest (0.15) at +0.80 eV."]}, "run_times": {"this_property": ["Our DFT code, r²SCAN single point with density of states (18 atoms, 245 k-points, 1,296-point k-mesh for the density of states): 3.6 min on 16 vCPUs (Intel Xeon)."]}}